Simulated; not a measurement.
{"formula": "CsAcGeO4", "space_group": "P2_1/m", "property": "spin–orbit splittings at the band edges", "method": {"name": "r²SCAN with spin–orbit coupling", "program": "dft", "known_error": "In our tests on 11 semiconductors with no atom heavier than tellurium, r²SCAN's split-off energies were typically 5% under the measured ones (in Carrier and Wei, arXiv:cond-mat/0403409), while its gaps are usually too narrow, and its spin splittings have had only one test against measurement (Sakano et al., arXiv:1205.3005)."}, "notes": ["The bands, and so the gap, were made self-consistent with spin–orbit coupling, with no atom moved.", "The crystal has an inversion, which with time reversal keeps every level twofold, so no band's spins are split.", "Coordinates of k are in the reciprocal axes of the conventional cell.", "The remaining notes are on the crystal's structure and ground state.", "The gap in r²SCAN is typically 20 to 30% too narrow, by our tests."], "values": {"r²SCAN_gap_without_the_coupling_eV": 4.35, "r²SCAN_gap_with_the_coupling_eV": 4.35, "valence_top_at": "zone-boundary point k = (0, 0, 0.5)", "conduction_bottom_at": "Γ", "valence_spin_splitting_meV": 0, "valence_spin_splitting_coefficient_α_eV_Å": 0, "conduction_spin_splitting_meV": 0, "conduction_spin_splitting_coefficient_α_eV_Å": 0}, "structure": {"cell": {"a": 6.216, "b": 5.932, "c": 8.124, "beta": 105.91}, "sites": [["Cs", "2e", 0.2093, 0.25, 0.4316], ["Ac", "2e", 0.2673, 0.25, 0.9457], ["Ge", "2e", 0.7341, 0.25, 0.8348], ["O", "2e", 0.9095, 0.25, 0.6996], ["O", "2e", 0.9126, 0.25, 0.047], ["O", "4f", 0.4496, 0.5185, 0.1816]], "relaxed_in": "r²SCAN", "starting_structure": "a calculated one from the Alexandria database"}, "ground_state": {"method": "r²SCAN", "program": "dft", "energy_above_hull_meV_per_atom": 34, "magnetic_order": "none"}, "notes_on_the_results": {"notes": ["Without the coupling, neither edge is a threefold level that lies clear of the other bands, so no split-off energy is given."]}, "run_times": {"this_property": ["r²SCAN+SOC single point with band energies (14 atoms, 36 k-points, with a search for the band edges over many further k-points): 5.2 min on 16 vCPUs (Intel Xeon)."]}}